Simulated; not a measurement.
{"formula": "Re3B", "space_group": "Cmcm", "property": "the thermal expansion, the Grüneisen parameter, and the volume and bulk modulus when warm", "method": {"name": "quasi-harmonic phonons, starting from the crystal as relaxed in r²SCAN", "program": "The DFT code; the learned potential PET-OMAD; the learned potential PET-MAD; the learned potential PET-OMat", "settings": {"functional": "r2SCAN", "axes": false}, "run_in": "r²SCAN", "by_quantity": ["bulk modulus: r²SCAN, Reuss's bound at 300 K", "Grüneisen parameter: r²SCAN, quasi-harmonic to first order, at 300 K", "heat capacity: r²SCAN, quasi-harmonic to first order, at constant pressure, with the electrons' part, if any, at 300 K", "linear thermal expansion: r²SCAN, quasi-harmonic to first order, at 300 K; a mean over directions", "mean linear thermal expansion: r²SCAN, quasi-harmonic to first order; a mean over directions"], "in_general": "Phonons at a few wavevectors are calculated with the crystal pulled and pushed, after relaxing it in the chosen functional. Grüneisen's relation gives the expansion, at the volume of 0 K. Further anharmonicity and magnetic disorder are left out. For 50 simple crystals at 300 K, PBEsol and r²SCAN were typically 5–10% off measurement, and one time in ten a quarter off (Adachi, 2009; Corruccini and Gniewek, 1961; others). The DFT code gives the forces and stresses. Our own scripts take the compliance and the phonons by finite differences, and sum over the modes. Learned potentials, on structures that they relaxed, usually guide the choice of wavevectors and swelling.", "caveats": ["Learned potentials only chose its wavevectors and screened its stability.", "This first-order formula was chosen here over the full quasi-harmonic one because it matched measured expansions better, and this crystal may have been among those compared.", "This is the usual orthorhombic Re₃B. A monoclinic form has been made under high pressure, of which we have no coordinates."]}, "caution": "Some of these results are doubtful; see the notes after them.", "structure": {"cell": {"a": 2.897, "b": 9.341, "c": 7.279}, "sites": [["Re", "4c", 0, 0.0754, 0.25], ["Re", "8f", 0, 0.3665, 0.0646], ["B", "4c", 0, 0.7542, 0.25]], "relaxed_in": "r²SCAN", "starting_structure": "a measured one from the Crystallography Open Database"}, "values": {"mean_linear_thermal_expansion_at_300_K_by_r²SCAN_in_10⁻⁶/K": 5.4, "mean_linear_thermal_expansion_from_300_to_1000_K_by_r²SCAN_in_10⁻⁶/K": 5.9, "mean_Grüneisen_parameter_at_300_K_by_r²SCAN": 2.12, "thermal_pressure_coefficient_at_300_K_by_r²SCAN_in_MPa/K": 6.23, "Reuss_bulk_modulus_at_300_K_by_r²SCAN_in_GPa": "381.2 (and 390.5 at 0 K without vibrations)", "heat_capacity_at_constant_pressure_at_300_K_by_r²SCAN_in_J/(K·mol_of_atoms)": 22.1, "volume_at_300_K_with_vibrations_by_r²SCAN_in_Å³_per_atom": "12.39 (and 12.31 without them)", "mean_linear_thermal_expansion_at_300_K_in_the_full_quasi-harmonic_approximation_by_r²SCAN_in_10⁻⁶/K": 5.5, "share_of_the_positive_part_of_the_expansion_at_300_K_that_modes_with_a_negative_Grüneisen_parameter_cancel_by_r²SCAN_in_%": 0}, "notes_on_the_results": {"notes": ["Thermal expansion, quasi-harmonic to first order, in the DFT code with r²SCAN. The phonons are frozen waves at 7 special wavevectors, in supercells of up to 32 atoms, with the crystal pulled and pushed by up to 0.8%. As a check, a set that samples the zone more coarsely (3 special wavevectors, in supercells of up to 16 atoms) gives a mean coefficient of 5.5 × 10⁻⁶/K and a mean Grüneisen parameter of 2.15. Both sets were chosen by the learned potentials PET-OMAD and PET-MAD, which give 5.6 and 4.5 × 10⁻⁶/K for the mean coefficient, on structures that the potentials relaxed and DFT didn't.", "At 300 K the mean linear coefficient is 5.4 × 10⁻⁶/K. The mean coefficient is 3.3 at 100 K, 4.8 at 200 K, 5.7 at 400 K, 5.8 at 500 K, 6.0 at 700 K, 6.2 at 1000 K and 6.2 at 1300 K, and averages 5.9 from 300 to 1000 K. The modes and the stiffness are kept as at 0 K, so a real crystal's coefficient usually rises further when hot.", "At 300 K the coefficient is the mean Grüneisen parameter, 2.12, times the heat capacity, 2.94 J/(K cm³), over three times the bulk modulus, 386.0 GPa by Reuss's bound, all at the volume that zero-point motion gives at 0 K. The first two multiply to the thermal pressure coefficient, by which the pressure rises at fixed volume: 6.23 MPa/K. The full quasi-harmonic approximation, which lets the crystal soften as it swells and here, as a simplification, takes each frequency as a straight line in the strain, gives 5.5 × 10⁻⁶/K, which is no surer.", "The lowest third of the modes, at 117 cm⁻¹ on average and with 99% of their kinetic energy on Re, have a Grüneisen parameter of 2.04, and add 1.9 × 10⁻⁶/K to the mean coefficient. For the middle third (166 cm⁻¹, 99% on Re) those are 2.29 and 2.1, and for the highest (464 cm⁻¹, 73% on B) 2.06 and 1.3. In the coarser set of wavevectors the parameters differ from these by up to 0.11, and the frequencies by up to 2%. No mode at these wavevectors has a negative Grüneisen parameter.", "Zero-point motion changes the static crystal's volume by +0.30%, and warming to 300 K by a further +0.32%, which makes 12.39 Å³ per atom. That takes the bulk modulus from the static crystal's 390.5 GPa to 381.2. The heat capacity at 300 K is 21.9 J/(K·mol of atoms) at constant volume, and 22.1 at constant pressure. Of each, 0.4 is the electrons'.", "The calculated modes' frequencies follow, in cm⁻¹ at the volume of 0 K, with each one's Grüneisen parameter under an even pressure in brackets. At q = (0, 0, 1/2), which stands for 6.2% of the zone: 2 × 46 (2.46), 2 × 81 (1.63), 2 × 109 (2.35), 2 × 135 (2.24), 2 × 149 (2.18), 2 × 155 (1.95), 2 × 163 (1.69), 2 × 180 (2.50), 2 × 191 (2.62), 2 × 451 (2.30), 2 × 535 (1.79), 2 × 663 (1.44). At q = (0, 1/2, 1/2), which stands for 12.5% of the zone: 2 × 69 (1.83), 2 × 96 (1.61), 2 × 106 (2.70), 2 × 137 (2.00), 2 × 142 (2.17), 2 × 154 (2.08), 2 × 158 (1.70), 2 × 176 (2.80), 2 × 197 (2.37), 2 × 453 (2.29), 2 × 534 (1.81), 2 × 665 (1.43). At q = (1, 0, 1/2) ≡ (0, 1, 1/2), which stands for 6.2% of the zone: 2 × 84 (2.09), 2 × 107 (1.96), 2 × 121 (1.72), 2 × 126 (1.82), 2 × 130 (2.39), 2 × 150 (1.96), 2 × 161 (2.59), 2 × 169 (2.69), 2 × 200 (2.17), 2 × 452 (2.27), 2 × 530 (1.82), 2 × 667 (1.42). At q = (1/4, 1/4, 1/2), which stands for 25.0% of the zone: 2 × 88 (1.98), 2 × 106 (1.78), 2 × 138 (1.90), 2 × 142 (2.04), 2 × 158 (2.13), 2 × 163 (2.34), 2 × 171 (2.16), 2 × 184 (2.42), 2 × 190 (2.38), 2 × 434 (2.39), 2 × 528 (1.84), 2 × 693 (1.36). At q = (1/4, 3/4, 1/2), which stands for 25.0% of the zone: 2 × 97 (1.99), 2 × 110 (1.87), 2 × 129 (1.93), 2 × 141 (1.97), 2 × 150 (2.14), 2 × 169 (2.09), 2 × 172 (2.65), 2 × 180 (2.55), 2 × 195 (2.17), 2 × 435 (2.36), 2 × 531 (1.84), 2 × 694 (1.37). At q = (1/2, 1/2, 1/2), which stands for 12.5% of the zone: 2 × 115 (2.45), 2 × 119 (2.22), 2 × 131 (2.18), 2 × 147 (2.04), 2 × 152 (2.54), 2 × 167 (1.98), 2 × 176 (2.69), 2 × 183 (2.22), 2 × 193 (2.22), 2 × 433 (2.39), 2 × 526 (1.83), 2 × 728 (1.30). At q = (1/2, 0, 1/2), which stands for 12.5% of the zone: 2 × 114 (2.75), 2 × 118 (1.93), 2 × 134 (2.16), 2 × 146 (2.08), 2 × 152 (2.63), 2 × 165 (2.11), 2 × 176 (2.52), 2 × 182 (2.21), 2 × 194 (2.28), 2 × 433 (2.39), 2 × 528 (1.84), 2 × 728 (1.29). Here q is in the reciprocal axes of the conventional cell. After ≡ comes the shortest equivalent wavevector.", "In DFT the crystal is stable at the wavevectors that were calculated, near the volume that zero-point motion gives it. The electrons are smeared by 0.25 eV, which can hide an instability that comes from states near the Fermi level. The crystal is stable throughout the zone in the learned potentials PET-OMAD and PET-MAD, on structures that the potentials relaxed and DFT didn't. But in the learned potential PET-OMat, which relaxes the structure in place of DFT, the crystal has an imaginary mode of 50i cm⁻¹ at rest or under a slight strain. None of the distortions that DFT tried, frozen in with nothing relaxed, lowers its energy noticeably. If it has a very soft mode after all, DFT's wavevectors miss what that adds. Left out are defects, melting and other changes of phase, and any anharmonicity beyond the modes' shift with strain."], "on_the_method": {"caveats": ["The crystal is stable throughout the zone in the learned potentials PET-OMAD and PET-MAD, on structures that the potentials relaxed and DFT didn't. But in the learned potential PET-OMat, which relaxes the structure in place of DFT, the crystal has an imaginary mode of 50i cm⁻¹ at rest or under a slight strain."]}}, "run_times": {"this_calculation": ["The learned potential PET-OMAD, relaxation, and quasi-harmonic phonons in supercells (8-atom unit cell): 52 s on 4 vCPUs (AMD EPYC).", "The learned potential PET-MAD, relaxation, and quasi-harmonic phonons in supercells (8-atom unit cell): 70 s on 4 vCPUs (AMD EPYC).", "The learned potential PET-OMat, relaxation, and quasi-harmonic phonons in supercells (8-atom unit cell): 48 s on 4 vCPUs (AMD EPYC).", "The learned potential PET-MAD, search for soft phonons and shears in small supercells, with nothing relaxed (8-atom unit cell, 13 irreducible q-points): 34 s on 4 vCPUs (AMD EPYC).", "The learned potential PET-OMat, search for soft phonons and shears in small supercells, with nothing relaxed (8-atom unit cell, 13 irreducible q-points): 27 s on 4 vCPUs (AMD EPYC).", "r²SCAN single point, 74 runs: from 6 s (8 atoms, 864 k-points) to 91 s (32 atoms, 80 k-points) on 16 vCPUs, summing to 34 min.", "r²SCAN single point, 18 runs (8 atoms, 864 k-points): from 11 s to 66 s (525 eV cutoff) on 4 vCPUs, summing to 17 min.", "Together these used 10 vCPU-hours."]}}